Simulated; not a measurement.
{"formula": "Cd3ZnTe4", "space_group": "I-42m", "property": "point defect", "of": {"defect": "Te on Zn's site"}, "method": {"name": "DD-RSH-CAM supercell at one k-point, with the atoms held where r²SCAN+rVV10 left them after a search in PBEsol, and corrected for its size", "program": "VASP 6.6.1, with our DFT code for the band gap and the permittivities, and pydefect 0.10.1 for the correction", "known_error": "This sort of defect wasn't checked systematically, but donors' levels deeper than 0.1 eV were 0.4 eV from measured ones on average, and anion vacancies' 0.2 eV."}, "notes": ["Charges from +4 to −2 were calculated, in a supercell of 48 atoms whose images lie 12.0 Å apart. There, at one mean-value k-point, away from Γ, VASP relaxed 25 defect structures with PBEsol, and then, with r²SCAN+rVV10, the best at each charge that the defect held. A relaxation stops, often at its first step in the second functional, once it is predicted to gain under 4 meV more in the first or 8 meV in the second, and that gain is counted. One that runs out of steps may have up to 50 meV left. The size correction (after Kumagai and Oba) uses a static permittivity of 10.4 to 10.5 by axis.", "Only the nearest neighbours are listed, so longer bonds may be left out.", "The remaining notes are on the crystal's structure and ground state.", "The gap in r²SCAN+rVV10 is typically 20 to 30% too narrow, by our tests.", "With spin–orbit coupling a gap in r²SCAN+rVV10 is usually too narrow, so it needn't be nearer the real one than the gap without."], "values": {"host_band_gap_eV": 2.12, "stable_charges": [2, 1, 0, -2], "further_charges_may_be_stable": true, "transition_levels": [{"charges": "+2/+1", "above_valence_band_eV": 0.35, "below_conduction_band_eV": 1.77}, {"charges": "+1/0", "above_valence_band_eV": 0.64, "below_conduction_band_eV": 1.48}, {"charges": "0/-2", "above_valence_band_eV": 1.58, "below_conduction_band_eV": 0.54}]}, "structure": {"cell": {"a": 6.409, "c": 12.79}, "sites": [["Cd", "2a", 0, 0, 0], ["Cd", "4d", 0, 0.5, 0.25], ["Zn", "2b", 0, 0, 0.5], ["Te", "8i", 0.2377, 0.2377, 0.3803]], "relaxed_in": "r²SCAN+rVV10", "starting_structure": "a calculated one from the Alexandria database"}, "ground_state": {"method": "r²SCAN+rVV10", "program": "our DFT code", "energy_above_hull_meV_per_atom": 4, "magnetic_order": "none"}, "notes_on_the_results": {"notes": ["VASP then ran DD-RSH-CAM on five of the defect's structures and on the perfect cell, with the atoms held. Those are the states that were stable in r²SCAN or might become so, and the hybrid hasn't tested any other charge. The valence-band top is the perfect cell's highest level, moved by r²SCAN's step from its k-point to the true top, and the gap of 2.1 eV is DD-RSH-CAM's by our DFT code. These values leave out spin–orbit coupling, which narrows the ground state's gap by 0.27 eV. DD-RSH-CAM's share of exact exchange falls from 100% at short range to 13% at long range, which is the inverse of the crystal's electronic permittivity, and is half way between at 0.4 Å.", "As the Fermi level rises through the gap, the defect's charge goes from +2 to +1, then 0, then −2. (+2/+1) lies 0.35 eV above the valence-band top and 1.77 eV below the conduction-band bottom. (+1/0) lies 0.64 eV above the valence-band top and 1.48 eV below the conduction-band bottom. (0/−2) lies 1.58 eV above the valence-band top and 0.54 eV below the conduction-band bottom. It takes more than one electron at once, but there the charge −1 lies 0.06 eV higher, so near that a negative U isn't shown.", "Counting from the valence-band top, the study from r²SCAN+rVV10's energies, in HSE06's gap of 1.7 eV, has (+2/+1) at 0.13 eV; (+1/0) at 0.49 eV; (0/−2) at 1.28 eV. That puts (+2/+1) 1.58 eV, (+1/0) 1.22 eV and (0/−2) 0.43 eV below HSE06's conduction-band bottom.", "At a charge of +2, it has 4 Te at 2.92 to 2.95 Å, where Zn had 4 Te at 2.64 Å. At a charge of +1, with one unpaired electron and 88% of the atoms' spin on two Te, it has 4 Te at 2.92 to 3.35 Å, where Zn had 4 Te at 2.64 Å, and lies 0.7 Å off the site. At a charge of 0, it has 3 Te at 2.90 to 2.93 Å, where Zn had 4 Te at 2.64 Å (of which 1 Te is now 3.63 Å away), and lies 1.0 Å off the site. At a charge of −2, it has 2 Te at 2.87 to 3.11 Å and 2 Cd at 2.89 Å, where Zn had 4 Te at 2.64 Å (of which 2 Te are now 3.77 to 3.83 Å away), and lies 1.9 Å off the site, and one Te atom has moved 1.7 Å away from the defect's site."]}, "run_times": {"this_property": ["Our DFT code, r²SCAN DFPT permittivity and Born charges with their ground state (8 atoms, 5×5×5 k-mesh, 7×7×7 k-mesh for the density and further k-points of its own for the field's response): 1.8 min on 4 vCPUs (AMD EPYC).", "Our DFT code, RPA@r²SCAN dielectric matrix at one q-point with its ground state (8 atoms, 4 k-points, 1,096 empty bands, 150 eV screening cutoff): 28 s on 16 vCPUs (AMD EPYC).", "Our DFT code, DD-RSH-CAM single point (8 atoms, 75 k-points): 62 s on 16 vCPUs (AMD EPYC).", "Our DFT code, r²SCAN single point, 2 runs (8 atoms): 5 s (32 k-points) and 12 s (147 k-points) on 4 vCPUs (Intel Xeon).", "Our DFT code, r²SCAN single point with band energies, 3 runs (8 atoms): from 6 s (32 k-points, bands at 3 k-points) to 19 s (32 k-points, bands at 39 k-points) on 4 vCPUs, summing to 40 s.", "Our DFT code, HSE06 single point (8 atoms, 75 k-points): 46 s on 16 vCPUs (Intel Xeon).", "Our DFT code, r²SCAN DFPT Γ-point phonons, permittivity and Born charges with their ground state (8 atoms, 5×5×5 k-mesh, 7×7×7 k-mesh for the density and further k-points of its own for the field's response): 4.1 min on 4 vCPUs (Intel Xeon 6975P-C).", "pydefect, finite-size charge corrections, 27 runs: 1 to 4 s each on 4 vCPUs, summing to 58 s.", "Its runs, timed or not, include those on the perfect crystal, and the semilocal search for the defect's structures."]}}